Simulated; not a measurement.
{"formula": "Dy2O3", "space_group": "Ia-3", "property": "a dopant's or impurity's charge states, levels and formation energy", "of": {"defect": "Bi on Dy's site", "site": ["Dy", "8a", 0, 0, 0]}, "series": ["Guests on Dy's site in Dy2O3 (Ia-3)", "Bi on Dy's site in different crystals"], "results": {"r²SCAN": {"method": {"name": "r²SCAN supercell at one k-point, searched from several starting structures in PBEsol, corrected for its size, and set against HSE06's band edges, with the energies of the states that are stable or nearly so from a larger supercell of 160 atoms", "program": "VASP 6.6.1 for the supercells and the alignment of the band edges, and our DFT code for the host's permittivities, gap in HSE06 and competing phases, with our own scripts for the search, the relaxations and the size correction", "known_error": "As it's run here, against 16 measured levels of s and p elements on a site (12 in Si or Ge), this method was 0.09 eV off on average, or 7% of the gap (34% at worst), where guessing mid-gap is 31% off. That passed our mark. It gave no value for 2 more. The tests of the method as it's run here weren't blind: the calculation, and our rules for which values count, were refined after results on those cases had been seen, though nothing was fitted to them. Formation energies were checked only for 8 interstitial 3d metals in Si, and were 0.43 eV (16%) from measured ones on average, and mostly too low.", "formation_energies": "They are VASP's, all lowered by 0.23 eV, which is our DFT code's difference from it on single points at a charge of 0, each with its own elements. That is because VASP's PAW files here are lighter. For these runs in our DFT code, VASP's structures were stretched evenly by 0.67% in length, to its own lattice for this crystal. At a charge of +2 the shifted energy still lies about 0.13 eV above our DFT code's."}, "values": {"host_band_gap_in_HSE06_eV": 5.45, "stable_charges": [2, 0, -2], "further_charges_may_be_stable": true, "transition_levels": [{"charges": "+2/0", "above_valence_band_eV": 1.73, "below_conduction_band_eV": 3.72}, {"charges": "0/-2", "above_valence_band_eV": 4.73, "below_conduction_band_eV": 0.72}], "formation_energy_with_fermi_level_at_valence_band_top_eV": {"+2": -3.22, "+1": -1.44, "0": 0.25, "-1": 4.99, "-2": 9.71}, "formation_energy_with_fermi_level_in_mid_gap_eV": 0.25, "growth_for_these_energies": {"favours_the_defect": "most", "chemical_potentials_from_elements_at_0_K_eV": {"Bi": -1.56, "Dy": -7.83}, "in_equilibrium_with": ["solid Bi₂O₃ from the Materials Project"]}, "capture_of_a_carrier": {"charge_before": 2, "captures": "electron", "zero_phonon_line_eV": 3.67, "relaxation_energy_eV": 1.16, "mean_phonon_energy_meV": 68, "huang_rhys_factor": 17.1, "classical_barrier_to_nonradiative_capture_eV": 1.35, "emission_peak_if_radiative_eV": 2.51, "emission_width_at_300_K_eV": 0.71}}, "bader_charges": {"method": "Bader's partition of r²SCAN's density in our DFT code, on VASP's structures and spins, in units of e. They are usually much smaller than formal charges. For these runs in our DFT code, VASP's structures were stretched evenly by 0.67% in length, to its own lattice for this crystal.", "by_the_cell's_charge": {"+2": {"guest": 2.52, "atom_that_it_replaces": 2.17, "nearest_neighbours": [{"element": "O", "count": 6, "mean_charge": -1.3, "in_the_perfect_crystal": -1.44}]}, "0": {"guest": 1.89, "atom_that_it_replaces": 2.17, "nearest_neighbours": [{"element": "O", "count": 6, "mean_charge": -1.4, "in_the_perfect_crystal": -1.44}]}, "−2": {"guest": 0.73, "atom_that_it_replaces": 2.17, "nearest_neighbours": [{"element": "O", "count": 3, "mean_charge": -1.39, "in_the_perfect_crystal": -1.44}]}}}, "second_code": {"method": "Our DFT code repeated the stable states in r²SCAN as single points on VASP's structures and spins, with its own PAW files and its own energies of the elements. It then searched each for a lower electronic state, with the spin free and the atoms held. The structures, the band edges, any change in a larger supercell and any hydrogen-like estimate are taken from the first calculation, so those aren't checked. For these runs in our DFT code, VASP's structures were stretched evenly by 0.67% in length, to its own lattice for this crystal.", "levels_above_valence_band": {"(+2/0)": {"VASP_eV": 1.73, "dft_eV": 1.8, "difference_as_percent_of_the_gap": 1.2}, "(0/−2)": {"VASP_eV": 4.73, "dft_eV": 4.68, "difference_as_percent_of_the_gap": -0.9}}, "formation_energy_from_the_elements_in_mid_gap": {"VASP_eV": 6.75, "dft_eV": 6.52, "difference_as_percent": -3.4}, "search_by_charge": {"+2": "It found no state more than 0.05 eV lower.", "0": "It found no state more than 0.05 eV lower.", "−2": "It found no state more than 0.05 eV lower."}}, "g0w0": {"method": "Our DFT code ran G₀W₀ from r²SCAN, without spin–orbit coupling, on the host's own cell, with a k-mesh of 2×2×2, and on the defect's closed shells, with the supercell's 80 sites and one k-point. A closed shell's quasiparticle gives the level with the atoms held, and our own code corrects that for the cell's size, taking its charge as a point. VASP's energy of the relaxation that follows is added where an electron leaves, and subtracted where one arrives. A level that takes several electrons at once is the mean of its steps. These levels weren't converged in the cell's size or checked against measurements, and a d or f level can depend strongly on the functional from which G₀W₀ starts.", "host's_gap_eV": 5.9, "levels": {"(+2/0)": {"r²SCAN's_level_as_percent_of_HSE06's_gap": 32, "G₀W₀'s_level_above_its_valence_band_eV": 1.77, "as_percent_of_its_gap": 30, "steps": [{"from_charge": 2, "to_charge": 1, "G₀W₀'s_level_with_the_atoms_held_eV": 3.06, "r²SCAN's_relaxation_energy_eV": 1.16}, {"from_charge": 0, "to_charge": 1, "G₀W₀'s_level_with_the_atoms_held_eV": 0.86, "r²SCAN's_relaxation_energy_eV": 0.8, "change_in_a_larger_supercell_eV": -0.01}]}, "(0/−2)": {"r²SCAN's_level_as_percent_of_HSE06's_gap": 87, "G₀W₀'s_level_above_its_valence_band_eV": 4.88, "as_percent_of_its_gap": 83, "steps": [{"from_charge": 0, "to_charge": -1, "G₀W₀'s_level_with_the_atoms_held_eV": 5.87, "r²SCAN's_relaxation_energy_eV": 0.91, "change_in_a_larger_supercell_eV": -0.03}, {"from_charge": -2, "to_charge": -1, "G₀W₀'s_level_with_the_atoms_held_eV": 3.73, "r²SCAN's_relaxation_energy_eV": 1.14, "change_in_a_larger_supercell_eV": -0.06}]}}}}, "HSE06": {"method": {"name": "HSE06 supercell at one k-point, with the atoms relaxed from where r²SCAN left them after a search in PBEsol, and corrected for its size, with r²SCAN's changes of energy in a larger supercell of 160 atoms", "program": "Our DFT code, after the semilocal runs in VASP 6.6.1, with our own scripts for the search, the relaxations and the size correction", "known_error": "As it's run here, against 18 measured levels of s and p elements on a site (13 in Si or Ge), this method was 0.08 eV off on average, or 9% of the gap (36% at worst), and mostly too high, where guessing mid-gap is 32% off. That passed our mark. The tests of the method as it's run here weren't blind: the calculation, and our rules for which values count, were refined after results on those cases had been seen, though nothing was fitted to them."}, "values": {"host_band_gap_eV": 5.46, "stable_charges": [2, 0, -2], "further_charges_may_be_stable": true, "transition_levels": [{"charges": "+2/0", "above_valence_band_eV": 1.86, "below_conduction_band_eV": 3.6}, {"charges": "0/-2", "above_valence_band_eV": 4.78, "below_conduction_band_eV": 0.69}]}}, "DD-RSH-CAM": {"method": {"name": "DD-RSH-CAM supercell at one k-point, with the atoms relaxed from where r²SCAN left them after a search in PBEsol, and corrected for its size, with r²SCAN's changes of energy in a larger supercell of 160 atoms", "program": "Our DFT code, after the semilocal runs in VASP 6.6.1, with our own scripts for the search, the relaxations and the size correction", "known_error": "As it's run here, against 16 measured levels of s and p elements on a site (13 in Si or Ge), this method was 0.10 eV off on average, or 10% of the gap (42% at worst), and mostly too high, where guessing mid-gap is 31% off. That passed our mark. It gave no value for 2 more. The tests of the method as it's run here weren't blind: the calculation, and our rules for which values count, were refined after results on those cases had been seen, though nothing was fitted to them."}, "values": {"host_band_gap_eV": 6.73, "stable_charges": [2, 0, -2], "further_charges_may_be_stable": true, "transition_levels": [{"charges": "+2/0", "above_valence_band_eV": 2.95, "below_conduction_band_eV": 3.78}, {"charges": "0/-2", "above_valence_band_eV": 5.72, "below_conduction_band_eV": 1.01}]}}}, "agreement": "The functionals r²SCAN, HSE06 and DD-RSH-CAM agree that this defect can turn positive (a donor level) or negative (an acceptor level), and that it is stable at a charge of +2, 0 and −2. A level counts here however deep it is, and needn't dope the crystal. Further charges may be stable in each. Of the levels that can be compared, (+2/0) differs most: r²SCAN, HSE06 and DD-RSH-CAM put it 32%, 34% and 44% of the way up their gaps, and differ by 12% of the gap. These results aren't independent: the hybrids start from r²SCAN's structures and spins, or from each other's, and try no other charge, and r²SCAN takes HSE06's band edges.", "formation_energy_from_the_elements_in_mid_gap": {"about": "The guest comes from its element at 0 K, and any atom that it replaces returns to its own, so no compound limits their chemical potentials. The Fermi level is in the middle of HSE06's gap, and each method has its own lowest charge there. The elements have r²SCAN's structures and magnetic orders in each method, but for weak moments and moves worth under 0.05 eV, and any change that r²SCAN found in a larger supercell is added in each. Unless it's noted otherwise, the r²SCAN and rev-vdW-DF2 values are VASP's, shifted by our DFT code's difference from it on single points in r²SCAN. The HSE06 value comes from the same code and supercells as its levels, with no dispersion forces. The rev-vdW-DF2 value comes from single points in VASP on r²SCAN's structures and spins, at each charge within 0.5 eV of the lowest in r²SCAN. HSE06's and rev-vdW-DF2's formation energies haven't been checked against measurements. The shift of VASP's values is 0.23 eV downwards. The 4f electrons of Dy are held in the core, in the metal too, which may move all these values alike by some tenths of an eV.", "r²SCAN": {"program": "VASP, shifted towards our DFT code", "charge": 0, "energy_eV": 6.52}, "HSE06": {"no_value": "It isn't settled in this method."}, "rev-vdW-DF2": {"program": "VASP, shifted towards our DFT code", "charge": 0, "energy_eV": 5.99}, "agreement": {"on_the_sign": "they agree", "spread_eV": 0.53, "spread_as_percent_of_the_mean_size": 8}}, "explaining_quantities": {"about": "These are for the first supercell, and the charges that came out stable, except those whose energy is only an estimate. Each functional relaxes from the last one's structure, and stops once it's predicted to gain under 8 meV more (16 in r²SCAN, after its first step), so distances may be a few hundredths of an Å off its own minimum, or still the last one's. One k-point can split bonds that should be equal, by as much as 6% for a soft centre in a narrow gap, and so a splitting of that size doesn't show a real distortion. A guest's move off its site may be false too. Orbitals are Kohn–Sham ones at the supercell's one k-point, which misses the band edges, and count from that functional's own valence-band top with no correction for the cell's charge, so they aren't transition levels. The nearest atoms needn't all be bonded.", "host_band_edges_on_r²SCAN's_structure_with_the_mean_potentials_aligned": {"r²SCAN": {"valence_band_top_eV": 0.0, "conduction_band_bottom_eV": 4.52}, "HSE06": {"valence_band_top_eV": -0.75, "conduction_band_bottom_eV": 4.7}}, "host_static_permittivity_in_r²SCAN_principal_values": [12.7, 12.7, 12.7], "r²SCAN": {"moments_and_shares": "within VASP's atomic spheres", "nearest_atoms_of_the_replaced_atom_Å": {"O": [2.28, 2.28, 2.28, 2.28, 2.28, 2.28]}, "by_charge": {"+2": {"nearest_atoms_Å": {"O": [2.14, 2.14, 2.14, 2.14, 2.15, 2.15]}, "guest_off_its_site_Å": 0.01, "largest_move_of_a_host_atom_Å": 0.16, "the_cell's_moment_μB": 0, "highest_filled_orbital": {"eV": -0.12, "percent_on_the_guest": 0}, "lowest_empty_orbital": {"eV": 1.94, "percent_on_the_guest": 27}}, "0": {"no_atom_moved_in_this_functional": true, "nearest_atoms_Å": {"O": [2.37, 2.37, 2.37, 2.37, 2.38, 2.38]}, "guest_off_its_site_Å": 0.0, "largest_move_of_a_host_atom_Å": 0.1, "the_cell's_moment_μB": 0, "highest_filled_orbital": {"eV": 0.74, "percent_on_the_guest": 18}, "lowest_empty_orbital": {"eV": 4.4, "percent_on_the_guest": 44}}, "-2": {"no_atom_moved_in_this_functional": true, "nearest_atoms_Å": {"O": [2.34, 2.34, 2.34, 2.96, 2.98, 2.99]}, "guest_off_its_site_Å": 0.71, "largest_move_of_a_host_atom_Å": 0.35, "the_cell's_moment_μB": 0, "highest_filled_orbital": {"eV": 3.11, "percent_on_the_guest": 52}, "lowest_empty_orbital": {"eV": 5.06, "percent_on_the_guest": 1}}}}, "HSE06": {"moments_and_shares": "Hirshfeld's and Voronoi's, in our DFT code", "nearest_atoms_of_the_replaced_atom_Å": {"O": [2.28, 2.28, 2.28, 2.28, 2.28, 2.28]}, "by_charge": {"+2": {"nearest_atoms_Å": {"O": [2.11, 2.11, 2.11, 2.11, 2.11, 2.11]}, "guest_off_its_site_Å": 0.0, "largest_move_of_a_host_atom_Å": 0.19, "the_cell's_moment_μB": 0, "highest_filled_orbital": {"eV": -0.13, "percent_on_the_guest": 0}, "lowest_empty_orbital": {"eV": 3.33, "percent_on_the_guest": 23}}, "0": {"nearest_atoms_Å": {"O": [2.34, 2.34, 2.35, 2.35, 2.35, 2.35]}, "guest_off_its_site_Å": 0.0, "largest_move_of_a_host_atom_Å": 0.07, "the_cell's_moment_μB": 0, "highest_filled_orbital": {"eV": 1.15, "percent_on_the_guest": 18}, "lowest_empty_orbital": {"eV": 5.55, "percent_on_the_guest": 28}}, "-2": {"nearest_atoms_Å": {"O": [2.31, 2.31, 2.31, 2.97, 2.97, 2.98]}, "guest_off_its_site_Å": 0.74, "largest_move_of_a_host_atom_Å": 0.33, "the_cell's_moment_μB": 0, "highest_filled_orbital": {"eV": 3.52, "percent_on_the_guest": 45}, "lowest_empty_orbital": {"eV": 6.02, "percent_on_the_guest": 1}}}}, "DD-RSH-CAM": {"moments_and_shares": "Hirshfeld's and Voronoi's, in our DFT code", "nearest_atoms_of_the_replaced_atom_Å": {"O": [2.28, 2.28, 2.28, 2.28, 2.28, 2.28]}, "by_charge": {"+2": {"nearest_atoms_Å": {"O": [2.09, 2.09, 2.09, 2.09, 2.09, 2.09]}, "guest_off_its_site_Å": 0.0, "largest_move_of_a_host_atom_Å": 0.21, "the_cell's_moment_μB": 0, "highest_filled_orbital": {"eV": -0.13, "percent_on_the_guest": 0}, "lowest_empty_orbital": {"eV": 5.01, "percent_on_the_guest": 24}}, "0": {"nearest_atoms_Å": {"O": [2.33, 2.33, 2.34, 2.34, 2.34, 2.34]}, "guest_off_its_site_Å": 0.0, "largest_move_of_a_host_atom_Å": 0.07, "the_cell's_moment_μB": 0, "highest_filled_orbital": {"eV": 1.56, "percent_on_the_guest": 20}, "lowest_empty_orbital": {"eV": 6.9, "percent_on_the_guest": 26}}, "-2": {"nearest_atoms_Å": {"O": [2.3, 2.3, 2.3, 2.98, 2.98, 2.99]}, "guest_off_its_site_Å": 0.74, "largest_move_of_a_host_atom_Å": 0.34, "the_cell's_moment_μB": 0, "highest_filled_orbital": {"eV": 3.98, "percent_on_the_guest": 46}, "lowest_empty_orbital": {"eV": 7.34, "percent_on_the_guest": 1}}}}}, "structure": {"host": {"relaxed_in": "r²SCAN", "relaxed_by": "VASP 6.6.1", "cell": {"a": 10.599}, "sites": [["Dy", "8a", 0, 0, 0], ["Dy", "24d", 0.2823, 0, 0.25], ["O", "48e", 0.0986, 0.1412, 0.6295]], "starting_structure": "a calculated one from the Materials Project"}, "defect_in_r²SCAN": {"supercell_vectors_Å": [[0.0, 0.0, -10.599], [0.0, 10.599, 0.0], [10.599, 0.0, 0.0]], "the_16_nearest_atoms_from_the_guest_by_charge_Å": {"+2": [["O", 0.93, -1.41, -1.31], ["O", -1.31, 0.93, -1.41], ["O", -1.42, -1.31, 0.93], ["O", 1.32, -0.91, 1.42], ["O", -0.92, 1.42, 1.32], ["O", 1.42, 1.32, -0.92], ["Dy", 0.02, -2.68, 2.32], ["Dy", 2.32, 0.02, -2.68], ["Dy", 2.69, -2.31, 0.0], ["Dy", -2.68, 2.32, 0.02], ["Dy", -0.01, 2.69, -2.31], ["Dy", -2.31, 0.0, 2.69], ["Dy", -0.04, -2.66, -3.0], ["Dy", -3.0, -0.04, -2.67], ["Dy", -2.67, -3.0, -0.04], ["Dy", 3.01, 0.04, 2.68]], "0": [["O", 1.4, -1.1, 1.56], ["O", 1.55, 1.4, -1.11], ["O", -1.11, 1.56, 1.41], ["O", 1.11, -1.56, -1.41], ["O", -1.41, 1.12, -1.56], ["O", -1.56, -1.41, 1.12], ["Dy", 2.33, -0.01, -2.67], ["Dy", 2.67, -2.33, 0.01], ["Dy", -0.01, -2.67, 2.33], ["Dy", -2.67, 2.33, -0.01], ["Dy", 0.01, 2.67, -2.33], ["Dy", -2.33, 0.01, 2.67], ["Dy", 3.0, 0.0, 2.66], ["Dy", -3.0, 0.0, -2.66], ["Dy", 2.66, 3.01, 0.0], ["Dy", -2.66, -3.0, 0.0]], "-2": [["O", 1.68, -1.24, -1.05], ["O", -1.25, -1.05, 1.69], ["O", -1.05, 1.69, -1.24], ["O", 1.89, -0.88, 2.09], ["O", 2.1, 1.91, -0.89], ["O", -0.89, 2.12, 1.91], ["Dy", 0.35, -2.19, -2.55], ["Dy", -2.19, -2.55, 0.35], ["Dy", -2.55, 0.35, -2.19], ["Dy", 0.4, -2.26, 2.78], ["Dy", 2.78, 0.41, -2.27], ["Dy", -2.27, 2.78, 0.4], ["O", -0.6, -3.47, -0.98], ["O", -3.47, -0.98, -0.6], ["O", -0.99, -0.6, -3.47], ["Dy", 3.08, -1.92, 0.47]]}}}, "notes": {"on all the methods": ["Charges from +2 to −2 were calculated, in a supercell of 80 atoms whose images lie 10.6 Å apart. There, at one mean-value k-point, away from Γ, VASP relaxed 54 defect structures with PBEsol, and then, with r²SCAN, the best at each charge that the defect held. A relaxation stops, often at its first step in the second functional, once it is predicted to gain under 4 meV more in the first or 8 meV in the second (16 after its first step), and that gain is counted. One that runs out of steps may have up to 50 meV left. The size correction (after Kumagai and Oba) uses a static permittivity of 12.7. Of the structures in PBEsol, 20 began from random distortions on the reported site, at charges of +2, +1, 0, −1 and −2. Where PBEsol left other forms near the best there, the lowest few were relaxed in r²SCAN too. Last, three in PBEsol began from the best structure of a nearby charge. That stage found no clearly lower state that is counted. Each of two sites of Dy had its own search through the charges. The numbers here are for the site Dy1, on which the defect costs least in r²SCAN, to within 0.05 eV, at a charge of 0.", "Spin–orbit coupling is left out, and could move a level in the 6p shell of Bi by half an eV or more, though hardly one in its 6s shell.", "The levels on the other site are only for information, and are from r²SCAN's energies in the first supercell, counted from HSE06's valence-band top. On Dy2 it costs 0.10 eV more in mid-gap, and has (+2/0) at 1.76 eV.", "Only the nearest neighbours are listed, so longer bonds may be left out.", "An element's sites are numbered in the order in which the structure lists them.", "Every value leaves out spin–orbit coupling, which in r²SCAN narrows the host's gap by 0.02 eV (0%).", "The host was relaxed with its symmetry kept. On a coarser k-mesh that both codes took, VASP's gap with the supercell's PAW files differs from our DFT code's in HSE06 by +0.041 eV (+0.7%), and in DD-RSH-CAM by +0.044 eV (+0.7%). The conduction-band bottom is set by our DFT code's gap, so depths below it from VASP's cells would change by as much against VASP's own.", "DD-RSH-CAM's share of exact exchange comes from the electronic permittivity in r²SCAN, and wasn't made self-consistent. Fitted to the screening in the random-phase approximation on r²SCAN's bands, its inverse range is 1.41 Å⁻¹.", "The search can still miss a lower structure. In 91 settled defects of a random sample, twelve further random starting structures at each charge that they held lowered the least energy at some Fermi level by over 0.1 eV in 11, in r²SCAN's first supercell. The median of those falls was 0.4 eV (17% of the gap), and the largest 1.9 eV. Counting unstable charges too, 27 of 424 states fell by over 0.1 eV. This record's values include no such further random structures.", "Our DFT code ran the hybrids, and any G₀W₀, on VASP's lattice, where its own r²SCAN has this crystal under a pressure of 3.3 GPa. ", "To scale any error here, 0.1 eV is 1.8% of this crystal's gap in HSE06. The tests and other runs of ours that the methods' notes cite mostly used earlier builds of the programs."], "on r²SCAN": ["Aligned by the mean electrostatic potential, HSE06's valence-band top lies 0.75 eV below r²SCAN's, and its conduction-band bottom 0.18 eV above r²SCAN's, whose gap is 4.52 eV with the supercell's settings. The 4f electrons of Dy are held in the core, so any band edge, level or trapping that they would bring is left out. Unless it is said below, a deep level stays put while those edges move, so its depth changes by that edge's shift.", "With r²SCAN, VASP also relaxed the states that are stable or nearly so in a larger supercell, of 160 atoms whose images lie 15.0 Å apart, and corrected them likewise. That changed their energies by 0.00 eV at +2, 0.00 eV at +1, −0.01 eV at 0, −0.03 eV at −1 and −0.09 eV at −2. The results include those changes, while the structures and the relaxation that follows a capture are the first cell's. Any other charge takes the change of the nearest one that was repeated. Counting from the valence-band top, the first cell alone gave (+2/0) at 1.74 eV; (0/−1) at 4.76 eV; (−1/−2) at 4.79 eV.", "The level (+2/0) takes more than one electron at once, but there the charge +1 lies 0.05 eV higher, so near that a negative U isn't shown. The level (0/−2) takes more than one electron at once, but there the charge −1 lies 0.00 eV higher, so near that a negative U isn't shown.", "At a charge of +2, it has 6 O at 2.14 Å, where Dy had 6 O at 2.28 Å. At a charge of 0, it has 6 O at 2.37 Å, where Dy had 6 O at 2.28 Å. At a charge of −2, it has 3 O at 2.34 Å, where Dy had 6 O at 2.28 Å (of which 3 O are now 2.96 to 2.99 Å away), and lies 0.7 Å off the site.", "At a charge of +2 the defect can capture an electron from the conduction-band bottom, which frees 3.67 eV. The atoms then move, by 1.7 amu^½ Å in mass-weighted distance, and give 1.16 eV to phonons, so the emission peaks at 2.51 eV. Of that relaxation, 0.30 eV is the correction for the cell's size, mostly for the ions' polarisation beyond it. The motion and its forces are only those within the cell. By the forces that set off that motion, the phonons' mean energy is 68 meV, and so the Huang–Rhys factor is 17. That makes the band 0.66 eV wide at half its height in the cold, and 0.71 eV at 300 K. The two states' parabolas cross 1.4 eV up, which is the classical barrier to capture without light. Any error in HSE06's gap passes into these energies. This capture is at the level (+2/+1), 1.78 eV above the valence-band top and 3.67 eV below the conduction-band bottom. That isn't among the levels above, since the state at a charge of +1 misses being stable by 0.05 eV where it comes nearest. In that state, with one unpaired electron and 89% of the atoms' spin on one Bi and six O, it has 6 O at 2.26 Å, where Dy had 6 O at 2.28 Å. Stiff modes rule the phonons' mean energy, so the Huang–Rhys factor is a lower bound. In our tests of an earlier version of this method in GaN, emission peaks were 0.15 to 0.9 eV too low, or 4 to 26% of its gap.", "O₂ is taken as no richer than at 1000 K and 1 bar, and all else is at 0 K. With the Fermi level less than 1.61 eV above the valence-band top, or less than 0.59 eV below the conduction-band bottom, its energy is below zero, so it would form until it had pushed the Fermi level back.", "HSE06 often makes so wide a gap too narrow, by a few tenths of an eV or, in the widest, by over 2 eV, so levels may lie further from one edge or both than is given, and one just inside the true gap may be missed. The edges' error also passes into the formation energies of charged states, and of those with a shallow or localised carrier.", "The chemical potentials rest on energies at 0 K in r²SCAN, by our DFT code, of the elements, the host and any competing phases, each relaxed within its symmetry and searched for lower magnetic states in small cells. Those phases were picked from lists of known and predicted crystals by earlier calculations and learned potentials' estimates, so one may have been missed. Unmeasured cells that seem to be only the host with a little of the guest weren't counted.", "The formation energy depends only on the difference between the two chemical potentials, and other pairs may give the same.", "In our DFT code's runs too the 4f electrons of Dy were held in the core, which can put a potential that is counted from the metal some tenths of an eV off."], "on HSE06": ["Our DFT code then relaxed the perfect cell and five of the defect's structures in HSE06, on the same lattice. The perfect cell's atoms hardly moved. The valence-band top and the gap of 5.46 eV are HSE06's by our DFT code for the crystal's own cell, whose atoms were relaxed likewise, but on a k-mesh and with its symmetry kept. That widened the gap by 0.01 eV. The 4f electrons of Dy are held in the core, so any band edge, level or trapping that they would bring is left out.", "At each structure's end our DFT code searched for a lower electronic state, with the net spin free. The atoms were held in that search, so it can miss a state that is lower only once they have moved. For the states that count it found none more than 0.03 eV lower.", "With r²SCAN, VASP also relaxed the states that are stable or nearly so in a larger supercell, of 160 atoms whose images lie 15.0 Å apart, and corrected them likewise. That changed their energies by 0.00 eV at +2, 0.00 eV at +1, −0.01 eV at 0, −0.03 eV at −1 and −0.09 eV at −2. HSE06 wasn't run in that cell, and its energies at those charges are given the same changes. Any other charge takes the change of the nearest one that was repeated.", "As the Fermi level rises through the gap, the defect's charge goes from +2 to 0, then −2. (+2/0) lies 1.86 eV above the valence-band top and 3.60 eV below the conduction-band bottom. It takes more than one electron at once (negative U), and there the charge +1 lies 0.14 eV higher. (0/−2) lies 4.78 eV above the valence-band top and 0.69 eV below the conduction-band bottom. It takes more than one electron at once, but there the charge −1 lies 0.07 eV higher, so near that a negative U isn't shown.", "Counting from the valence-band top, the study from r²SCAN's energies, in HSE06's gap of 5.45 eV on r²SCAN's structure, has (+2/0) at 1.73 eV; (0/−2) at 4.73 eV.", "At a charge of +2, it has 6 O at 2.11 Å, where Dy had 6 O at 2.28 Å. At a charge of 0, it has 6 O at 2.35 Å, where Dy had 6 O at 2.28 Å. At a charge of −2, it has 3 O at 2.31 Å, where Dy had 6 O at 2.28 Å (of which 3 O are now 2.97 Å away), and lies 0.7 Å off the site.", "The defect's own relaxation in HSE06 gained 0.07 eV at +2, 0.04 eV at +1, 0.03 eV at 0, 0.02 eV at −1 and 0.01 eV at −2.", "The following capture's numbers are only for information, and aren't settled, since one of its two states isn't counted as stable. At a charge of +2 the defect can capture an electron from the conduction-band bottom, which frees 3.46 eV. The atoms then move, by 1.7 amu^½ Å in mass-weighted distance, and give 1.27 eV to phonons, so the emission peaks at 2.19 eV. Of that relaxation, 0.32 eV is the correction for the cell's size, mostly for the ions' polarisation beyond it. The motion and its forces are only those within the cell. By the forces that set off that motion, the phonons' mean energy is 69 meV, and so the Huang–Rhys factor is 18. That makes the band 0.70 eV wide at half its height in the cold, and 0.75 eV at 300 K. The two states' parabolas cross 0.95 eV up, which is the classical barrier to capture without light. Any error in HSE06's gap passes into these energies. This capture is at the level (+2/+1), 2.01 eV above the valence-band top and 3.46 eV below the conduction-band bottom. That isn't among the levels above, since the state at a charge of +1 misses being stable by 0.14 eV where it comes nearest. In that state, with one unpaired electron and 85% of the atoms' spin on one Bi and six O, it has 6 O at 2.23 Å, where Dy had 6 O at 2.28 Å.", "HSE06 often makes so wide a gap too narrow, by a few tenths of an eV or, in the widest, by over 2 eV, so levels may lie further from one edge or both than is given, and one just inside the true gap may be missed."], "on DD-RSH-CAM": ["Our DFT code then relaxed the perfect cell and five of the defect's structures in DD-RSH-CAM, on the same lattice. The perfect cell's atoms hardly moved. The valence-band top and the gap of 6.73 eV are DD-RSH-CAM's by our DFT code for the crystal's own cell, whose atoms were relaxed likewise, but on a k-mesh and with its symmetry kept. That narrowed the gap by 0.01 eV. The 4f electrons of Dy are held in the core, so any band edge, level or trapping that they would bring is left out. DD-RSH-CAM's share of exact exchange falls from 100% at short range to 25% at long range, which is the inverse of the crystal's electronic permittivity, and is half way between at 0.3 Å.", "At each structure's end our DFT code searched for a lower electronic state, with the net spin free. The atoms were held in that search, so it can miss a state that is lower only once they have moved. For the states that count it found none more than 0.03 eV lower.", "With r²SCAN, VASP also relaxed the states that are stable or nearly so in a larger supercell, of 160 atoms whose images lie 15.0 Å apart, and corrected them likewise. That changed their energies by 0.00 eV at +2, 0.00 eV at +1, −0.01 eV at 0, −0.03 eV at −1 and −0.09 eV at −2. DD-RSH-CAM wasn't run in that cell, and its energies at those charges are given the same changes. Any other charge takes the change of the nearest one that was repeated.", "As the Fermi level rises through the gap, the defect's charge goes from +2 to 0, then −2. (+2/0) lies 2.95 eV above the valence-band top and 3.78 eV below the conduction-band bottom. It takes more than one electron at once (negative U), and there the charge +1 lies 0.21 eV higher. (0/−2) lies 5.72 eV above the valence-band top and 1.01 eV below the conduction-band bottom. It takes more than one electron at once, but there the charge −1 lies 0.07 eV higher, so near that a negative U isn't shown.", "Counting from the valence-band top, the study from r²SCAN's energies, in HSE06's gap of 5.5 eV, has (+2/0) at 1.73 eV; (0/−2) at 4.73 eV. That puts (+2/0) 3.72 eV and (0/−2) 0.72 eV below HSE06's conduction-band bottom.", "At a charge of +2, it has 6 O at 2.09 Å, where Dy had 6 O at 2.28 Å. At a charge of 0, it has 6 O at 2.34 Å, where Dy had 6 O at 2.28 Å. At a charge of −2, it has 3 O at 2.30 Å, where Dy had 6 O at 2.28 Å (of which 3 O are now 2.98 Å away), and lies 0.7 Å off the site.", "The defect's own relaxation in DD-RSH-CAM gained 0.19 eV at +2, 0.08 eV at +1, 0.05 eV at 0, 0.03 eV at −1 and 0.03 eV at −2.", "The following capture's numbers are only for information, and aren't settled, since one of its two states isn't counted as stable. At a charge of +2 the defect can capture an electron from the conduction-band bottom, which frees 3.57 eV. The atoms then move, by 1.7 amu^½ Å in mass-weighted distance, and give 1.34 eV to phonons, so the emission peaks at 2.23 eV. Of that relaxation, 0.31 eV is the correction for the cell's size, mostly for the ions' polarisation beyond it. The motion and its forces are only those within the cell. By the forces that set off that motion, the phonons' mean energy is 70 meV, and so the Huang–Rhys factor is 19. That makes the band 0.72 eV wide at half its height in the cold, and 0.77 eV at 300 K. The two states' parabolas cross 0.93 eV up, which is the classical barrier to capture without light. Any error in DD-RSH-CAM's gap passes into these energies. This capture is at the level (+2/+1), 3.16 eV above the valence-band top and 3.57 eV below the conduction-band bottom. That isn't among the levels above, since the state at a charge of +1 misses being stable by 0.21 eV where it comes nearest. In that state, with one unpaired electron and 90% of the atoms' spin on one Bi and six O, it has 6 O at 2.22 Å, where Dy had 6 O at 2.28 Å.", "In our tests on oxides of Zn, Cd or main-group metals, DD-RSH-CAM's gap was usually wider than the measured one, in nine of them by 0.7 eV on average. So this gap may be too wide, and levels may lie nearer one edge or both than is given."]}, "run_times": ["HSE06 single point, with a search for lower states, in our DFT code, 2 runs (80 atoms): 390 to 560 s each on 8 vCPUs (AMD EPYC, Intel Xeon).", "HSE06 relaxation, with a search for lower states, in our DFT code, 6 runs (80 atoms): 262 to 1,974 s each on 8 vCPUs (AMD EPYC, Intel Xeon).", "HSE06 band edges of the host in our DFT code (40 atoms): 62 s on 16 vCPUs (AMD EPYC).", "HSE06 relaxation of the host's own cell in our DFT code (40 atoms): 125 s on 8 vCPUs (AMD EPYC).", "HSE06 band edges of the host in our DFT code (40 atoms): 200 s on 8 vCPUs (Intel Xeon).", "DD-RSH-CAM single point, with a search for lower states, in our DFT code, 2 runs (80 atoms): 574 to 1,890 s each on 8 vCPUs (AMD EPYC, Intel Xeon).", "DD-RSH-CAM relaxation, with a search for lower states, in our DFT code, 6 runs (80 atoms): 232 to 2,605 s each on 8 vCPUs (AMD EPYC, Intel Xeon).", "DD-RSH-CAM band edges of the host in our DFT code (40 atoms): 78 s on 16 vCPUs (AMD EPYC).", "DD-RSH-CAM relaxation of the host's own cell in our DFT code (40 atoms): 244 s on 8 vCPUs (AMD EPYC).", "DD-RSH-CAM band edges of the host in our DFT code (40 atoms): 572 s on 8 vCPUs (Intel Xeon).", "HSE06 single point of a reference in our DFT code, 2 runs (2 atoms): 30 to 31 s each on 8 vCPUs (AMD EPYC).", "r²SCAN single point, with a search for lower states, in our DFT code, 4 runs (80 atoms): 59 to 266 s each on 8 vCPUs (AMD EPYC, Intel Xeon).", "r²SCAN single point of a reference in our DFT code, 2 runs (2 atoms): 4 to 5 s each on 8 vCPUs (AMD EPYC).", "G₀W₀ of the host in our DFT code (40 atoms): 27 s on 16 vCPUs (Intel Xeon).", "G₀W₀ of a doped supercell in our DFT code, 3 runs (80 atoms): 131 to 527 s each on 16 vCPUs (Intel Xeon)."]}